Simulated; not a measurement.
{"formula": "AgCuSc2O4", "space_group": "P-6m2", "property": "Raman spectrum", "method": {"name": "harmonic modes at Γ, from force constants, Born charges and Raman tensors by perturbation theory in r²SCAN, with Placzek's formula for a powder's areas at 532 nm and 300 K, off resonance", "program": "The DFT code, with our own scripts for the modes, their symmetries and their areas", "known_error": "In our tests on 40 insulators, half of 110 measured Raman lines were met within 1.4%, and nine in ten within 7%; the line of largest area was the one that is measured strongest in 8 of 10 crystals (whose spectra we took from memory), and no efficiency was set against a measured one."}, "notes": ["Strongest means of largest area. Widths aren't calculated, and a narrow line may stand taller.", "Only a few kinds of bond are examined in naming a mode's motion, so it may also stretch others.", "Copper's filled 3d levels lie too high in r²SCAN, which often makes the gap far too narrow, so the electrons' response may be several times too large.", "Stability away from Γ wasn't calculated.", "The remaining notes are on the crystal's structure and ground state.", "r²SCAN binds monovalent Cu in oxides too weakly against divalent Cu and the metal, by about 0.1 eV for each Cu atom in our test against measurement. So it makes Cu₂O unstable against CuO and Cu, though the real one is stable.", "r²SCAN puts Cu's and Ag's filled d levels too high, so such a compound's gap is typically 0.8 to 1.5 eV too narrow, and can close."], "caution": "Some of these results are doubtful; see the notes after them.", "values": {"lines_allowed_by_symmetry": 10, "strongest_line_cm-1": 707, "strongest_line_percent_of_area": 47, "strongest_line_efficiency_1e-9_per_cm_per_sr": 360, "total_efficiency_1e-9_per_cm_per_sr": 770, "lines": [{"frequency_cm-1": 45, "symmetry": "E″", "area_percent_of_strongest": null, "kinetic_energy_and_motion": "Sc 60%, O 40%"}, {"frequency_cm-1": 73, "symmetry": "E′", "area_percent_of_strongest": 6, "kinetic_energy_and_motion": "Ag 65%, Cu 20%"}, {"frequency_cm-1": 128, "symmetry": "E′", "area_percent_of_strongest": 7, "kinetic_energy_and_motion": "Cu 60%, Sc 29%"}, {"frequency_cm-1": 254, "symmetry": "A1′", "area_percent_of_strongest": 3, "kinetic_energy_and_motion": "Sc 81%, O 19%"}, {"frequency_cm-1": 334, "symmetry": "E″", "area_percent_of_strongest": "<1", "kinetic_energy_and_motion": "O 60%, Sc 40%; stretches Sc–O"}, {"frequency_cm-1": 349, "symmetry": "E′", "area_percent_of_strongest": "<1", "kinetic_energy_and_motion": "O 67%, Sc 33%; stretches Sc–O"}, {"frequency_cm-1": 390, "symmetry": "E″", "area_percent_of_strongest": 17, "kinetic_energy_and_motion": "O 100%; stretches Sc–O"}, {"frequency_cm-1": 405, "symmetry": "E′", "area_percent_of_strongest": 34, "kinetic_energy_and_motion": "O 99%; stretches Sc–O"}, {"frequency_cm-1": 649, "symmetry": "A1′", "area_percent_of_strongest": 46, "kinetic_energy_and_motion": "O 91%; stretches Ag–O and Sc–O"}, {"frequency_cm-1": 707, "symmetry": "A1′", "area_percent_of_strongest": 100, "kinetic_energy_and_motion": "O 90%; stretches Cu–O symmetrically"}], "optical_modes_by_where_symmetry_allows_them": {"Raman": "3A1′ + 3E″", "infrared": "4A2″", "Raman and infrared": "4E′"}, "mean_electronic_permittivity": 5.46}, "structure": {"cell": {"a": 3.21, "c": 11.877}, "sites": [["Ag", "1a", 0, 0, 0], ["Cu", "1d", "1/3", "2/3", 0.5], ["Sc", "2i", "2/3", "1/3", 0.2608], ["O", "2g", 0, 0, 0.1748], ["O", "2h", "1/3", "2/3", 0.3467]], "relaxed_in": "r²SCAN", "starting_structure": "a calculated one from the Open Quantum Materials Database"}, "ground_state": {"method": "r²SCAN", "program": "dft", "energy_above_hull_meV_per_atom": 59, "magnetic_order": "none"}, "notes_on_the_results": {"notes": ["Its lines under 50 cm⁻¹ aren't counted among the strongest, in the shares or in the efficiencies. They lie close to the laser's own line, and their areas go nearly as the inverse square of an unsure frequency. As calculated, and in percent of the strongest line above 50 cm⁻¹, the area is 12 at 45 cm⁻¹.", "In the vibration at 707 cm⁻¹, with the largest move of an atom taken as 0.1 Å, the first-order changes of length include +0.10 Å for Cu–O (1.82 Å long) and −0.06 to +0.01 Å for Sc–O (2.11 to 2.12 Å long).", "For the three strongest lines above 50 cm⁻¹, the sites with at least 15% of the kinetic energy are: O2 (90%) in the A1′ line at 707 cm⁻¹; O1 (88%) in the A1′ line at 649 cm⁻¹; O2 (61%) and O1 (39%) in the E′ line at 405 cm⁻¹. An element's sites are numbered in the structure's order.", "With a least direct gap of only 2.53 eV in r²SCAN, the Raman strengths are rough, and in our test a gap of 1.2 eV gave ZnO the wrong strongest line. They grow fast as a gap narrows, so any error in the gap shows in them, and a laser of 2.33 eV that is near the real gap, or above it, gives other strengths, by resonance.", "Polar modes are given at their transverse frequencies, with only the Raman area that is scattered within about 15 cm⁻¹ of those. Their longitudinal and oblique waves scatter at other frequencies, up to 746 cm⁻¹, and are left out of the lines, the total and the shares."]}, "run_times": {"this_property": ["r²SCAN DFPT Γ-point phonons, permittivity and Born charges with their ground state (8 atoms, 243 k-points, further k-points of its own for the field's response): 20 s on 16 vCPUs (AMD EPYC).", "r²SCAN DFPT Raman tensors and χ⁽²⁾ with their ground state (8 atoms, 98 k-points, further k-points of its own for the field's response): 46 s on 16 vCPUs (AMD EPYC).", "Together these used 18 vCPU-minutes."]}}